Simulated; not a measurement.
{"property": "capture of carriers at a defect's level", "host": "α-Al₂O₃", "formula": "Al2O3", "space_group": "R-3c", "defect": "Fe on a site of Al", "symbol": "Fe_Al", "level": "(0/-1)", "series": ["Capture at the levels of Fe_Al in α-Al₂O₃", "Capture at the (0/-1) level of Fe_Al in α-Al₂O₃, alone and with a neighbouring defect", "Capture at the (0/-1) level of defects on a site of Al in α-Al₂O₃", "Capture at the (0/-1) level of Fe on a cation's site, in several hosts"], "method": "Every value is calculated by DFT, and not measured, in our plane-wave PAW DFT code. Each is under its method's name: the screened hybrid HSE06; DD-r²SCAN, which is r²SCAN with a share of 1/ε∞ = 0.322 of unscreened exact exchange; the middle-range hybrid HISS; or plain r²SCAN, whose gap is too narrow. The cell has 190 sites, on r²SCAN's lattice, with one mean-value k-point and smooth cutoffs centred on 510 eV (HSE06 and HISS) and 540 eV (DD-r²SCAN and r²SCAN). Each charge's start came from a search of many sites, shapes and spins in r²SCAN and HSE06, on an earlier build. HSE06 relaxed those starts. To find two states that a downhill path joins, one charge's structure is then given the other charge and relaxed. Each method relaxed both states at those spins, and followed each along the line through the minima, with closed shells kept unpolarised. Lower electronic states were searched for at both minima's structures, and not at the other points. The points take a looser SCF tolerance than the default, which moved a test's energy by under 0.2 meV. Where the carrier leaves its orbital on the defect, the difference of the two curves is extended as a straight line. Levels have Kumagai and Oba's correction (Phys. Rev. B 89, 195205), and count from that method's own band edges. The ions beyond the cell are added, as a second vibration that a point charge displaces, to the relaxation energies, Huang–Rhys factors, light, barriers and cross-sections. Cross-sections follow Alkauskas, Yan and Van de Walle (Phys. Rev. B 90, 075202), on each method's anharmonic curves. All take HSE06's electron–phonon coupling with the bands within 26 meV of the edge, uncorrected for the cell's charge, and a point charge's Sommerfeld factor at HSE06's harmonic mean mass. That analysis is by our own code. There is no spin–orbit coupling, dispersion term, vibrational entropy or narrowing of the gap by vibrations.", "lab_check": {"result": "This kind missed most of the marks that were set before it was compared with measurements. Only its levels passed. The figures are HSE06's, mostly for Si, Ge and GaN, and no gate oxide or silicon nitride was checked.", "levels": "Passed in HSE06 and DD-r²SCAN, and missed in the other two. 55 of 57 were found, and missed by 0.13 eV on average (10% of the gap), and by up to 0.67. DD-r²SCAN's missed by 0.13, HISS's by 0.18 and r²SCAN's by 0.28. Differences within a host missed by 0.14 eV, which is 90% of their mean size, though those over 0.2 eV had the right sign in 93% of pairs. The only three in oxides (Ga₂O₃ and ZnO) were all about 0.4 eV too shallow (34 to 71% of their depth). HSE06's gaps of GaN and AlN are 8% too narrow, and the other hybrids' 5 to 16% too wide. Oxides' gaps may be further off.", "relaxation_energies": "Missed. 20 were too large by 0.17 eV on average (53% of the measured mean), as an offset and not a factor, and the other hybrids' were larger still. In GaN about 0.07 eV of that comes from how the measured ones are defined. Changes within a host were good to 28%, and those over 0.1 eV had the right sign in 96% of pairs. Ten phonon energies were 37% too low, largely as they leave out the ions beyond the cell.", "light": "Missed. All 16 energies were too low, by 0.45 eV on average (17%; DD-r²SCAN's missed by 12% and HISS's by 11%) and by up to 1.3 in ZnO, though changes over 0.2 eV within a host all had the right sign. Ten widths in GaN were within 11% on average, but their order was unreliable.", "cross_sections": "Missed badly. 30 of 44 got a value. The 16 that release under three times their relaxation energy were off by a median factor of 10, and by up to 10⁵. The other 14 were off by a median factor of about 6,000, and by up to 10¹⁰ or more, nearly all too low, as were all 7 at attractive centres.", "barriers": "Missed. The cross-sections' own had a value for only 11, which missed by 0.02 eV on average, or as much as their size. Of the 16 classical barriers on the curves, 8 were under 0.1 eV, and the rest were 0.12 to 2.3 eV. So a high barrier or a small cross-section here doesn't show that the real capture is slow."}, "known_error": "A random sample, of 69 levels of 25 defects, was repeated in HSE06 in a cell about twice as large, at one k-point. In gaps over 2 eV the levels moved by 0.3% of the gap on average, the relaxation energies by 1.5% of their mean and the barriers by 5% of theirs. In narrower gaps those were 1.3%, 7% and 27%, the last mostly in a few cases. Cross-sections typically moved under twofold, but at worst by over 10⁵ (in Ge). By the later, fuller set of those repeats, about one in nine distances between the minima, and one in seven Huang–Rhys factors, moved by 10% or more. Searching 26 crossings in all coordinates changed their barriers by about 20% of their mean, and lowered 5 by over 0.1 eV. In a small cell, VASP's HSE06 repeated 172 sums of the two relaxation energies to 0.3% of their mean in the wider gaps, and to 0.5% in the narrower. In one more it ended in another electronic state, and was 55% higher. A barrier that rests on an extended curve is rough. Searching 61 defects again, with three times the random moves, found a lower state at 7 of their 183 stable charges (4%).", "definitions": "Q is the mass-weighted distance along the straight line from the higher charge's minimum (x = 0) to the lower's (x = 1). A charge's relaxation energy is its energy at the other's structure above its own minimum. Its phonon energy is from the cell's curvature along Q about that minimum, and its Huang–Rhys factor counts the phonons in its relaxation. A barrier on the curves is the least classical energy at which the two states meet, with the carrier at its band's edge. Tunnelling or a crossing off the line can make a real activation energy far lower, and a repulsive centre's field adds to it. Marcus's is (released − λ)²/4λ, for the mean relaxation energy λ, where the two are within twofold. A capture is inverted if it releases more than the final charge's relaxation energy. Light's energies are vertical ones, between the level and that band's edge. They're given where they lie in the gap and both charges keep the carrier on the defect, and don't show that it glows. A width is at half height, for a Gaussian. It takes one vibration along the line for all those in the cell, and so is narrower than they would give wherever soft and stiff ones both take part. A cross-section is for direct capture by many phonons alone, into one final structure, and is the coefficient over √(3kT/m), with the density-of-states mass. It leaves out capture through excited or hydrogen-like states, other vibrations, Auger capture and light, so a real one can be far larger. The carrier is taken to be in its band, though many oxides trap holes by themselves. A host's atom between the sites, with an empty site beside it, has sometimes just swung aside by about 1 Å, with its bonds whole. A small v is a vacancy.", "band_gap_eV": {"HSE06": 8.11, "DD-r²SCAN": 10.15, "HISS": 9.45, "r²SCAN": 7.15}, "level_above_valence_band_eV": {"HSE06": 4.22, "DD-r²SCAN": 5.33, "HISS": 4.52, "r²SCAN": 3.72}, "distance_between_the_minima_u½Å": {"HSE06": 1.05, "DD-r²SCAN": 1.11, "HISS": 1.09, "r²SCAN": 1.02}, "longest_move_of_an_atom_Å": {"HSE06": 0.1, "DD-r²SCAN": 0.1, "HISS": 0.1, "r²SCAN": 0.09}, "part_of_each_relaxation_energy_from_ions_beyond_the_cell_eV": 0.39, "states": [{"charge": 0, "net_spin_μB": 5, "structure_in_HSE06": "One Fe lies on a 6-fold site of Al, with 6 O at 1.92 to 2.07 Å.", "relaxation_energy_eV": {"HSE06": 1.13, "DD-r²SCAN": 1.21, "HISS": 1.2, "r²SCAN": 1.07}, "phonon_energy_meV": {"HSE06": 76, "DD-r²SCAN": 76, "HISS": 77, "r²SCAN": 75}, "Huang_Rhys_factor": {"HSE06": 13.0, "DD-r²SCAN": 14.0, "HISS": 14.0, "r²SCAN": 13.0}}, {"charge": -1, "net_spin_μB": 4, "structure_in_HSE06": "One Fe lies on a 6-fold site of Al, with 6 O at 1.95 to 2.16 Å.", "relaxation_energy_eV": {"HSE06": 1.13, "DD-r²SCAN": 1.21, "HISS": 1.2, "r²SCAN": 1.07}, "phonon_energy_meV": {"HSE06": 74, "DD-r²SCAN": 74, "HISS": 75, "r²SCAN": 74}, "Huang_Rhys_factor": {"HSE06": 13.0, "DD-r²SCAN": 15.0, "HISS": 14.0, "r²SCAN": 13.0}}], "electron_capture": {"reaction": "Fe_Al(0) + e⁻ → Fe_Al(-1)", "centre": "neutral", "energy_released_eV": {"HSE06": 3.9, "DD-r²SCAN": 4.82, "HISS": 4.92, "r²SCAN": 3.43}, "barrier_rests_on_an_extended_curve_in": "HSE06, DD-r²SCAN, HISS and r²SCAN", "barrier_on_the_curves_eV": {"DD-r²SCAN": "over 2.5", "HISS": "over 2.5"}, "Marcus's_barrier_eV": {"HSE06": 1.71, "DD-r²SCAN": "over 2.5", "HISS": "over 2.5", "r²SCAN": 1.3}, "emitted_light_eV": {"HSE06": 2.77, "DD-r²SCAN": 3.61, "HISS": 3.72, "r²SCAN": 2.35}, "its_width_at_0_K_eV": {"HSE06": 0.73, "DD-r²SCAN": 0.75, "HISS": 0.76, "r²SCAN": 0.71}, "absorbed_light_that_frees_the_carrier_eV": {"HSE06": 5.02, "DD-r²SCAN": 6.03, "HISS": 6.13, "r²SCAN": 4.49}, "doubts_on_the_cross_section": "In HSE06 the capture releases over three times its relaxation energy, where one vibration gives far too little, and other routes usually take over.", "direct_multiphonon_cross_section_at_300_K_cm²": {"HSE06": "under 1e-24", "DD-r²SCAN": "under 1e-24", "HISS": "under 1e-24", "r²SCAN": 1.1e-22}, "in_HSE06": {"coupling_eV_per_u½Å": 0.06, "coupling_taken_at": "Fe_Al(-1)", "Sommerfeld_factor_at_300_K": 1.0}}, "hole_capture": {"reaction": "Fe_Al(-1) + h⁺ → Fe_Al(0)", "centre": "attractive", "energy_released_eV": {"HSE06": 4.22, "DD-r²SCAN": 5.33, "HISS": 4.52, "r²SCAN": 3.72}, "barrier_on_the_curves_eV": {"DD-r²SCAN": "over 2.5"}, "Marcus's_barrier_eV": {"HSE06": 2.12, "DD-r²SCAN": "over 2.5", "HISS": 2.29, "r²SCAN": 1.65}, "emitted_light_eV": {"HSE06": 3.09, "DD-r²SCAN": 4.12, "HISS": 3.32, "r²SCAN": 2.66}, "its_width_at_0_K_eV": {"HSE06": 0.73, "DD-r²SCAN": 0.75, "HISS": 0.75, "r²SCAN": 0.71}, "absorbed_light_that_frees_the_carrier_eV": {"HSE06": 5.34, "DD-r²SCAN": 6.54, "HISS": 5.72, "r²SCAN": 4.8}, "doubts_on_the_cross_section": "In HSE06 the capture releases over three times its relaxation energy, where one vibration gives far too little, and other routes usually take over. The coupling is that of one of several orbitals of nearly the same energy, so the carrier's own may differ. An attractive centre often captures much faster through its hydrogen-like states.", "direct_multiphonon_cross_section_at_300_K_cm²": {"HSE06": "under 1e-24", "DD-r²SCAN": "under 1e-24", "HISS": "under 1e-24", "r²SCAN": "under 1e-24"}, "in_HSE06": {"coupling_eV_per_u½Å": 0.0088, "coupling_taken_at": "Fe_Al(0)", "Sommerfeld_factor_at_300_K": 15.0}}, "agreement_between_methods": {"the_level_lies": {"in the gap's upper half": "HSE06, DD-r²SCAN and r²SCAN", "in the gap's lower half": "HISS"}, "the_lower_barrier_on_the_curves_is": {"the electron's": "HSE06 and r²SCAN", "neither, within 0.05 eV or both too high": "DD-r²SCAN and HISS"}, "the_electron's_capture_is": {"inverted": "HSE06, DD-r²SCAN, HISS and r²SCAN"}, "the_hole's_capture_is": {"inverted": "HSE06, DD-r²SCAN, HISS and r²SCAN"}, "range_of_λ_among_the_hybrids_as_percent_of_its_mean": 7}, "atoms_in_HSE06": {"orbital_that_takes_the_carrier": "By Löwdin's projections at x = 0.5 and one k-point, which can make like atoms differ, it has 92% on Fe1 (mostly d), and 0% on the half of the atoms that is furthest from the defect.", "bonds_and_near_distances_that_change_most_Å_from_0_to_-1": ["O1–Fe1 1.916 → 2.007", "O6–Fe1 2.074 → 2.162", "O3–Fe1 1.916 → 1.994", "O4–Fe1 2.073 → 2.145", "O5–Fe1 2.073 → 2.145", "O3–Al1 1.932 → 1.865"], "columns": "atom | place at x = 0, in Å from the defect's middle | move to x = 1, in Å | moments at x = 0 and 1, in μB | Bader charges likewise", "nearest_atoms": ["Fe1 | 0.00 0.00 0.00 | -0.02 0.01 0.04 | 4.18 3.57 | 1.95 1.44", "O1 | 1.74 -0.12 0.80 | 0.08 -0.02 0.02 | 0.13 0.05 | -1.60 -1.67", "O2 | -0.77 1.56 0.80 | -0.03 0.06 0.02 | 0.13 0.08 | -1.60 -1.66", "O3 | -0.97 -1.45 0.80 | -0.06 -0.07 0.02 | 0.13 0.05 | -1.60 -1.67", "O4 | 0.77 -1.28 -1.44 | 0.01 -0.01 -0.03 | 0.09 0.06 | -1.64 -1.68", "O5 | -1.49 -0.02 -1.44 | -0.04 -0.01 -0.05 | 0.09 0.05 | -1.64 -1.68", "O6 | 0.73 1.30 -1.44 | 0.02 0.03 -0.05 | 0.09 0.04 | -1.64 -1.68", "Al1 | -2.39 -1.39 2.10 | 0.01 -0.02 -0.01 | 0.01 0.01 | 2.59 2.59"]}, "curves_in_HSE06": {"columns": "x | Q in u½Å | the cell's energy in eV above its own minimum, of Fe_Al(0) | of Fe_Al(-1). Brackets mark a point that the curve leaves out, as one charge's electrons are changing their state there or before it, and a dash one that wasn't obtained.", "points": ["-1.81 | -1.90 | 2.607 | –", "-1.34 | -1.40 | 1.406 | (4.060)", "-0.88 | -0.93 | 0.605 | 2.620", "-0.43 | -0.45 | 0.143 | 1.508", "0.00 | 0.00 | 0.000 | 0.732", "0.25 | 0.26 | 0.047 | 0.411", "0.50 | 0.52 | 0.186 | 0.183", "0.75 | 0.79 | 0.415 | 0.046", "1.00 | 1.05 | 0.731 | 0.000", "1.44 | 1.51 | 1.490 | 0.138", "1.91 | 2.01 | 2.596 | 0.597", "2.40 | 2.52 | 4.029 | 1.396", "2.92 | 3.06 | 5.849 | 2.595"]}, "host_crystal": {"primitive_cell_Å": ["-4.7596 0.0000 0.0000", "2.3798 -4.1219 0.0000", "-2.3798 1.3740 4.3321"], "supercell_matrix": [[-2, -3, -1], [0, 2, -1], [3, 0, -1]], "nearest_image_Å": 12.7, "means_over_directions_in_r²SCAN": {"optical_permittivity": 3.1, "static_permittivity": 10.1, "mean_longitudinal_optical_phonon_meV": 108}, "masses_of_one_band_and_valley_in_HSE06": {"electron": {"density_of_states": 0.38, "harmonic_mean": 0.38}, "hole": {"density_of_states": 2.1, "harmonic_mean": 0.9}}}, "run_times": ["HSE06 relaxation and search for lower electronic states in our DFT code, 3 runs (190 atoms): 22 to 76 s each on one H100.", "HSE06 in our DFT code: both charges' relaxations, the points of both curves, and the searches for lower electronic states (190 atoms): 301 s on one H100.", "HSE06 relaxation of the perfect supercell, and band edges in the primitive cell, in our DFT code (190 atoms): 22 s on one H200.", "HSE06 electron–phonon couplings with the band edges in our DFT code (190 atoms): 240 s on one H100.", "DD-r²SCAN in our DFT code: both charges' relaxations, the points of both curves, and the searches for lower electronic states (190 atoms): 461 s on one H100.", "DD-r²SCAN relaxation of the perfect supercell, and band edges in the primitive cell, in our DFT code (190 atoms): 14 s on one H200.", "HISS in our DFT code: both charges' relaxations, the points of both curves, and the searches for lower electronic states (190 atoms): 369 s on one H100.", "HISS relaxation of the perfect supercell, and band edges in the primitive cell, in our DFT code (190 atoms): 28 s on one H200.", "r²SCAN in our DFT code: both charges' relaxations, the points of both curves, and the searches for lower electronic states (190 atoms): 2,218 s on 32 vCPUs (AMD EPYC 9755).", "r²SCAN relaxation of the perfect supercell, and band edges in the primitive cell, in our DFT code (190 atoms): 12 s on 32 vCPUs (AMD EPYC)."]}